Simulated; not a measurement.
{"formula": "La6Si2AsI3", "space_group": "C2/m", "property": "Bader charges", "method": {"name": "r²SCAN+rVV10, with Bader's analysis of the density", "program": "our DFT code", "known_error": "In our tests on over 100 crystals, our DFT code's and VASP's mean charges of an element differed by 0.01 e in the median, and by about 0.3 e at most, in perchlorates, where our DFT code's match a calculation with all the electrons."}, "notes": ["A Bader charge is not an oxidation state: in a salt it's usually smaller, and in an alloy it also counts how the atoms share the space.", "Our own script averages the atoms' charges, and gives any maximum of the density on a bond between two like atoms of a non-metal or metalloid to those atoms.", "Electrons between the atoms, as in an electride, count as an atom's unless the density has a maximum there.", "The values leave out spin–orbit coupling."], "structure": {"cell": {"a": 7.639, "b": 13.191, "c": 8.164, "beta": 108.08}, "sites": [["La", "4i", 0.2693, 0, 0.798], ["La", "8j", 0.2357, 0.1681, 0.2019], ["Si", "4g", 0, 0.3332, 0], ["As", "2a", 0, 0, 0], ["I", "2d", 0, 0.5, 0.5], ["I", "4h", 0, 0.1664, 0.5]], "relaxed_in": "r²SCAN+rVV10", "starting_structure": "a calculated one from the Alexandria database"}, "values": {"mean_charges_e": {"La": 1.42, "Si": -2.04, "As": -1.84, "I": -0.87}, "mean_basin_volumes_Å3": {"La": 25.5, "Si": 36.1, "As": 35.3, "I": 43.5}}, "ground_state": {"method": "r²SCAN+rVV10", "program": "our DFT code", "energy_above_hull_meV_per_atom": 0, "magnetic_order": "none"}, "run_times": {"this_property": ["Our DFT code, r²SCAN+rVV10 single point with Bader charges (12 atoms, 240 k-points): 70 s on 16 vCPUs (Intel Xeon)."]}}